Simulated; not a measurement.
{"formula": "Ba2TaMoO6", "space_group": "Fm-3m", "property": "effective masses", "method": {"name": "r²SCAN+U without spin–orbit coupling or phonons, as the bare bands' conductivity masses, averaged over each edge's carriers at 300 K", "program": "The DFT code and BoltzTraP2 26.3.1", "known_error": "We have no test on magnets, whose masses depend strongly on the functional and the U."}, "notes": ["The distance to the next band is the least at one k-point, among the states within 0.1 eV of the edge.", "The masses are averaged over magnetic domains.", "Spin–orbit coupling on its heavy atoms can change the masses markedly.", "The moments are held in their order, which a real crystal may have lost at 300 K. Another order, even of nearly the same energy, can halve or double a heavy mass.", "These masses can depend strongly on the U, and with the same U two codes differed by a quarter in one of our tests. Real carriers in such a crystal may hop as small polarons, which are left out.", "The remaining notes are on the crystal's structure and ground state.", "The gap in r²SCAN+U may be too narrow, but a U on Mo or W can also open a gap in a crystal that is really a metal.", "r²SCAN+U can choose the wrong magnetic order, or give one to a crystal that really has none."], "caution": "The crystal's structure or ground state is in some doubt; see the notes after the results.", "structure": {"cell": {"a": 8.233}, "sites": [["Ba", "8c", 0.25, 0.25, 0.25], ["Ta", "4a", 0, 0, 0], ["Mo", "4b", 0.5, 0.5, 0.5], ["O", "24e", 0.242, 0, 0]], "relaxed_in": "r²SCAN+U (U = 2.7 eV on Mo)", "starting_structure": "a calculated one from the Alexandria database"}, "values": {"electron_mass_mₑ": 0.64, "electron_density_of_states_mass_mₑ": 1.5, "effective_density_of_conduction_states_at_300_K_per_cm3": 4.5e+19, "distance_to_the_next_conduction_band_of_its_spin_eV": 0.74, "hole_mass_mₑ": 1.7, "hole_density_of_states_mass_mₑ": 3.1, "effective_density_of_valence_states_at_300_K_per_cm3": 1.4e+20, "distance_to_the_next_valence_band_of_its_spin_eV": 0.43}, "ground_state": {"method": "r²SCAN+U", "program": "dft", "energy_above_hull_meV_per_atom": 0, "magnetic_order": "antiferromagnetic"}, "notes_on_the_results": {"notes": ["The magnetic cell is twice as large as the crystal's primitive cell. That folds the bands, so the next band can be the same one, brought from another wavevector.", "The remaining notes are on the crystal's structure and ground state.", "The lowest calculated mixture of competing phases rests on the fitted energy of Mo, with which that metal's compounds are usually off by 0.1 eV for each of its atoms, and seldom by over 0.3. Alloys and other metal-rich compounds of Mo are left out in r²SCAN+U, and one of them might lower the mixture."]}, "run_times": {"this_property": ["r²SCAN+U single point with band energies, 6 runs (20 atoms, 150 k-points, spin-polarised): from 10 s (bands at 1 k-point) to 46 s (bands at 320 k-points) on 16 vCPUs (AMD EPYC), summing to 2.5 min.", "BoltzTraP2, band interpolation and Boltzmann transport (20 atoms, 6 bands, 405 irreducible k-points): 5 s on 4 vCPUs (AMD EPYC).", "Together these used 40 vCPU-minutes."]}}